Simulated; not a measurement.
{"formula": "Mn2Ga", "space_group": "I4/mmm", "property": "magnetic ground state among collinear orders", "method": {"name": "r²SCAN", "program": "dft", "known_error": "On metals of V to Ni other than oxides and halides in our tests, it told rightly whether a magnet has a net moment or is an antiferromagnet in 82 of 96, made strong magnets' net moments 14% too large on average, and gave moments to 13 of 22 that have no magnetic order. Its competing phases and elements may have used one too. Put on one zero, their energies agreed within 0.13 meV per atom in nine of ten, but about one magnetic run in fifty ended in another state."}, "notes": ["The moments are spins alone, and a site's is that within a sphere whose radius is about 0.4 of its atom's shortest bond.", "r²SCAN can give a metal moments that are too large, or that the real one lacks, and can choose the wrong order.", "r²SCAN's large moments on Mn made several metals' volumes over 5% too large in our tests."], "caution": "Some of these results are doubtful; see the notes after them.", "structure": {"cell": {"a": 2.868, "c": 10.588}, "sites": [["Mn", "4e", 0, 0, 0.3333], ["Ga", "2a", 0, 0, 0]], "relaxed_in": "r²SCAN", "starting_structure": "a calculated one from the Alexandria database"}, "values": {"magnetic_order": "antiferromagnetic", "kind_of_order_is_decided_in_this_method": true, "net_moment_μB_per_formula_unit": 0.0, "site_moments_μB": {"Mn": [3.68, -3.68]}, "list_of_orders": [{"order": "the ground state's order (spins opposed in all of the Mn–Mn pairs at 2.69 Å and all at 3.53 Å)", "energy_meV_per_magnetic_atom": -30}, {"order": "spins opposed in all of the Mn–Mn pairs at 2.69 Å and none at 3.53 Å", "energy_meV_per_magnetic_atom": -6.6}, {"order": "parallel spins", "energy_meV_per_magnetic_atom": 0}, {"order": "spins opposed in none of the Mn–Mn pairs at 2.69 Å and all at 3.53 Å", "energy_meV_per_magnetic_atom": 51}]}, "measured": ["Measured on Mn2Ga (D022, I4/mmm): saturation moment per atom 0.47 μB."], "ground_state": {"method": "r²SCAN", "program": "dft", "energy_above_hull_meV_per_atom": 51}, "notes_on_the_results": {"notes": ["By their coarse meshes of k-points, the list's energies can be several meV off.", "Another structure of this formula, one built by analogy with a form of Ni₂Ga, in space group P3m1, lies 34 meV per atom below the crystal.", "Spins are opposed in all of the Mn–Mn pairs at 2.69 Å and in none at 2.87 Å. The spins form alternating (001) layers, 1.8 to 3.5 Å apart.", "This is the lowest state found from 20 collinear starts. The list's distances and energies, per Mn, are from rougher runs with fewer k-points, on one structure close to the final one. With the two compared states relaxed and with the full k-points, this state lies 23 meV per Mn below parallel spins. The list leaves out further states, from +74 up."]}}